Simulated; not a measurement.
{"formula": "C10H15ClCuN2O2S", "space_group": "P-1", "property": "refractive index and optical absorption", "method": {"name": "r²SCAN+rVV10 by independent particles, moved to HSE06's gap, without excitons, local fields, phonons or spin–orbit coupling", "program": "dft", "known_error": "We have no test on magnets, and in our tests on 54 other crystals with direct gaps over 1.2 eV, it missed the refractive index measured below the gap by 3% on average."}, "notes": ["The onsets share the error of HSE06's gap. In our tests on nine magnetic oxides of copper, HSE06's gap was always wider than the measured one, by 1.4 eV on average.", "The remaining notes are on the crystal's structure and ground state.", "r²SCAN binds monovalent Cu in oxides too weakly against divalent Cu and the metal, by about 0.1 eV for each Cu atom in our test against measurement. So it makes Cu₂O unstable against CuO and Cu, though the real one is stable. r²SCAN binds monovalent Cu in halides too weakly against divalent Cu and the metal, by 0.3 to 0.5 eV for each Cu atom in our tests against measurement. So it makes the real CuCl, CuBr and CuI unstable, and halides with less Cu too stable.", "Without a U, the gap in r²SCAN+rVV10 of a compound with moments on an open d shell can be several times too narrow.", "r²SCAN+rVV10 can choose the wrong magnetic order, or give one to a crystal that really has none."], "caution": "Some of these results are doubtful; see the notes after them.", "values": {"refractive_index_at_long_wavelengths": 1.73, "electronic_permittivity": 2.99, "refractive_index_at_589_nm": 1.76, "refractive_index_at_589_nm_by_polarisation": {"at 18° from a": 1.58, "at 35° from b": 1.81, "at 44° from c": 1.88}, "birefringence_at_long_wavelengths": 0.274, "birefringence_at_589_nm": 0.304, "abbe_number": 31, "onset_of_direct_absorption_at_1_per_μm_eV": 3.25, "onset_above_band_gap_eV": 0.04, "onset_of_direct_absorption_at_10_per_μm_eV": 4.5, "direct_absorption_at_589_nm_per_μm": 0, "efficiency_of_an_ideal_solar_cell_0.5_μm_thick_by_direct_absorption_percent": 0.3}, "structure": {"cell": {"a": 7.223, "b": 8.128, "c": 10.692, "alpha": 78.23, "beta": 79.58, "gamma": 85.42}, "sites": [["N", "2i", 0.2064, 0.1412, 0.1301], ["N", "2i", 0.2469, 0.0053, 0.3664], ["H", "2i", 0.1157, 0.0152, 0.6606], ["H", "2i", 0.1219, 0.3548, 0.0101], ["H", "2i", 0.1596, 0.2212, 0.8175], ["H", "2i", 0.2152, 0.7779, 0.3073], ["H", "2i", 0.2303, 0.4578, 0.6156], ["H", "2i", 0.258, 0.5341, 0.4463], ["H", "2i", 0.2503, 0.5745, 0.8173], ["H", "2i", 0.2795, 0.9153, 0.8406], ["H", "2i", 0.3363, 0.7623, 0.0566], ["H", "2i", 0.3428, 0.1002, 0.6147], ["H", "2i", 0.4179, 0.3708, 0.5082], ["H", "2i", 0.4458, 0.8462, 0.2714], ["H", "2i", 0.4293, 0.757, 0.6667], ["H", "2i", 0.4304, 0.5455, 0.9144], ["H", "2i", 0.4652, 0.4599, 0.7719], ["Cu", "2i", 0.1956, 0.2375, 0.2904], ["C", "2i", 0.1708, 0.2246, 0.0145], ["C", "2i", 0.1937, 0.1483, 0.9079], ["C", "2i", 0.218, 0.0746, 0.5789], ["C", "2i", 0.256, 0.9803, 0.9215], ["C", "2i", 0.2643, 0.978, 0.1445], ["C", "2i", 0.2743, 0.9523, 0.4869], ["C", "2i", 0.274, 0.4235, 0.521], ["C", "2i", 0.2912, 0.8941, 0.0413], ["C", "2i", 0.2975, 0.8915, 0.2768], ["C", "2i", 0.4028, 0.5672, 0.8152], ["O", "2i", 0.3423, 0.8096, 0.5305], ["O", "2i", 0.4849, 0.7202, 0.7466], ["S", "2i", 0.1155, 0.2726, 0.5028], ["Cl", "2i", 0.1101, 0.5037, 0.2095]], "relaxed_in": "r²SCAN+rVV10", "starting_structure": "a measured one from the Crystallography Open Database"}, "ground_state": {"method": "r²SCAN+rVV10", "program": "dft", "energy_above_hull_meV_per_atom": 196, "magnetic_order": "antiferromagnetic", "kind_of_order_is_decided_in_this_method": false}, "notes_on_the_results": {"notes": ["Every transition is moved up by 1.81 eV, which makes the least direct gap 3.25 eV, as in HSE06. The band gap in HSE06 is 3.21 eV, and without phonons nothing is absorbed between the two.", "The transition across r²SCAN+rVV10's least direct gap, at Γ, is forbidden or nearly so: its Kane energy 2|p|²/m is under 0.01 eV. No transition at that point up to 3.0 eV higher has a mean Kane energy of 1 eV.", "Some polarisation reaches 1 per μm at 3.25 eV, but from 3.30 to 3.85 eV none does, and only at 5.40 eV do they all. The first polarisation lies at 45° from c and the last at 10° from a, 73° apart. In between, the strongest absorption falls back to 0.00 per μm, at 3.42 eV.", "Up to 10 eV, the mean ε₂, smoothed by 0.1 eV, has 6 peaks, of which the lowest in energy and the most prominent are 0.72 at 4.6 eV, 1.4 at 5.5 eV, 1.8 at 6.2 eV and 2.8 at 6.9 eV.", "The shift exceeds the gap that it corrects, so the strength of the absorption near the edge is uncertain. Where that absorption is strong, the index is uncertain too, even at long wavelengths. In a magnet one shift for all transitions is crude, and those within an ion's own shell, which colour many such crystals, are missing. Local fields, which are strong in a molecule or a molecular ion, would lower the index most along its bonds, and can halve the birefringence, though they hardly changed a carbonate's.", "A weaker band lies below the main absorption, and the onset at 1 per μm may be either's.", "The remaining notes are on the crystal's structure and ground state.", "The magnetic order is undecided, since the lowest states are too close to rank with confidence.", "The gap depends on the order: in r²SCAN+rVV10 and on the same k-points, another state, with a net moment of 1.0 μB per formula unit, has a gap that is 0.07 eV narrower."]}, "run_times": {"this_property": ["HSE06 single point with band energies (64 atoms, 18 k-points, bands at 6 k-points, spin-polarised): 2.2 min on 32 vCPUs (Intel Xeon).", "r²SCAN+rVV10 single point with independent-particle optics (64 atoms, 72 k-points, 36-point k-mesh for the optics, 259 bands, k·p interpolation between the k-points, spin-polarised): 8.7 min on 16 vCPUs (Intel Xeon).", "r²SCAN+rVV10 single point with independent-particle optics (64 atoms, 72 k-points, 1 k-point for the optics, 76 empty bands, spin-polarised): 6.6 min on 16 vCPUs (Intel Xeon).", "Together these used 5.3 vCPU-hours."]}}